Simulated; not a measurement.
{"material": "monolayer SnO on Nb₂CS₂", "family": "contacts to monolayer semiconductors", "design": {"channel": "SnO", "contact": "Nb2CS2", "face": null}, "system": "monolayer SnO on Nb₂CS₂", "channel": "SnO", "contact": "Nb₂CS₂", "contact_structure": "sulfur-ended MXene", "contact_face": "(0001)", "method": "One unstrained sheet on a slab of the contact, relaxed in r²SCAN+rVV10 by our DFT code, with 0.1 eV of Gaussian smearing, from a structure that the learned potential PET-MAD had chosen and relaxed. The free sheet's HSE06 band edges, with spin–orbit shifts from r²SCAN in VASP, are placed by the electrostatic potential at the sheet's innermost atoms. The values are the cells' weighted mean.", "check_against_measurements": {"summary": "Against published spectra of 18 monolayers on clean conductors (such as those of Bruix et al.), hole barriers were 0.20 eV off (root mean square, and 0.64 at worst), and the change from one channel to another 0.13 eV off, while three monolayer transistors' electron barriers (Xing et al. and Liu et al.) were 0.16 to 0.63 eV under the calculated ones. The change from one contact to another is much less sure: in those spectra it was 0.23 eV off, no better than predicting no change (0.20), and in devices, mostly of thicker flakes that were calculated as one sheet, it was 0.34 eV off against 0.42, a gain that rests on one laboratory's series, with only 5 of 14 large calculated changes measured at half their size or more. One more measured contact gave no result, as its relaxation didn't settle. A later comparison, with one spectrum each of MoSSe, WSSe, PtTe₂, phosphorene, arsenene and PbI₂ (such as that of Sakano et al.), was worse: their hole barriers were 0.38 eV off (0.73 for phosphorene), and a change of channel 0.41 eV, against 0.73 for predicting none. Beyond those, only the dichalcogenides of Mo and W, PtSe₂, InSe and GaSe were compared. The other properties, the metallic compounds and most of the other contacts weren't.", "properties": {"electron barrier": {"bar": "missed, with an error of 0.23 eV in a change of contact in spectra, against 0.20 for predicting no change, though it met the bar in devices and, over all the spectra, for a change of channel", "least_change_taken_as_resolved": "0.45 eV"}, "hole barrier": {"bar": "missed, with an error of 0.23 eV in a change of contact in spectra, against 0.20 for predicting no change, though it met the bar in devices and, over all the spectra, for a change of channel", "least_change_taken_as_resolved": "0.45 eV"}}, "failed": {"a barrier's change between two contacts, against spectra": "an error in a change of 0.23 eV, against a bar of 0.40 and 0.20 for predicting no change, though it beat that against devices"}}, "limits": "This is an ideal, clean and static contact to an undoped sheet, unlike a metal that is evaporated straight onto one. The free sheet's edges are moved rigidly, which leaves out the contact's screening of the gap and the mixing of their states. Barriers read from transistors can be far lower. Only pure Fe, Co and Ni have spin, and no charge density wave is looked for, though a contact's free top layer can relax into one. The sheet can shift one thin slab's work function by up to about 0.3 eV.", "definitions": "The electron barrier is the sheet's conduction edge less the Fermi level, and the hole barrier the Fermi level less its valence edge. The spacing is between the two facing planes of atoms. The work of separation parts the two without letting either relax.", "free_sheet": {"structure": "litharge type", "lattice_A": [3.755, 3.755], "ionisation_energy_eV": 6.131, "electron_affinity_eV": 2.143}, "values": {"electron_barrier_eV": 3.052, "hole_barrier_eV": 0.937, "work_function_of_slab_underside_eV": 5.822, "vacuum_level_change_on_adding_sheet_eV": -0.592, "rigid_work_of_separation_J_per_m2": 0.26, "spacing_between_outer_planes_A": 3.448}, "cells": [{"contact_thickness": "2 layers", "contact_strains": [0.0242, -0.0144], "area_A2": 140.99, "weight": 1, "values": {"electron_barrier_eV": 3.052, "hole_barrier_eV": 0.937, "work_function_of_slab_underside_eV": 5.822, "vacuum_level_change_on_adding_sheet_eV": -0.592, "rigid_work_of_separation_J_per_m2": 0.26, "spacing_between_outer_planes_A": 3.448}, "largest_force_eV_per_A": 0.015, "structure_from_learned_potential": {"cell_A": [[3.755, 11.265, 0.0], [-11.265, 3.755, 0.0], [0.0, 0.0, 34.536]], "symbols": ["Sn", "Sn", "O", "O", "Sn", "Sn", "O", "O", "Sn", "Sn", "O", "O", "Sn", "Sn", "O", "O", "Sn", "Sn", "O", "O", "Sn", "Sn", "O", "O", "Sn", "Sn", "O", "O", "Sn", "Sn", "O", "O", "Sn", "Sn", "O", "O", "Sn", "Sn", "O", "O", "S", "S", "S", "S", "S", "S", "S", "S", "S", "S", "S", "S", "S", "S", "S", "Nb", "Nb", "Nb", "Nb", "Nb", "Nb", "Nb", "Nb", "Nb", "Nb", "Nb", "Nb", "Nb", "Nb", "Nb", "C", "C", "C", "C", "C", "C", "C", "C", "C", "C", "C", "C", "C", "C", "C", "Nb", "Nb", "Nb", "Nb", "Nb", "Nb", "Nb", "Nb", "Nb", "Nb", "Nb", "Nb", "Nb", "Nb", "Nb", "S", "S", "S", "S", "S", "S", "S", "S", "S", "S", "S", "S", "S", "S", "S", "S", "S", "S", "S", "S", "S", "S", "S", "S", "S", "S", "S", "S", "S", "S", "Nb", "Nb", "Nb", "Nb", "Nb", "Nb", "Nb", "Nb", "Nb", "Nb", "Nb", "Nb", "Nb", "Nb", "Nb", "C", "C", "C", "C", "C", "C", "C", "C", "C", "C", "C", "C", "C", "C", "C", "Nb", "Nb", "Nb", "Nb", "Nb", "Nb", "Nb", "Nb", "Nb", "Nb", "Nb", "Nb", "Nb", "Nb", "Nb", "S", "S", "S", "S", "S", "S", "S", "S", "S", "S", "S", "S", "S", "S", "S"], "positions_A": [[-11.101, 8.561, 27.512], [-9.242, 10.395, 25.082], [-11.112, 10.413, 26.293], [-9.232, 8.547, 26.341], [-11.103, 12.305, 27.429], [-9.229, 14.198, 25.08], [-11.116, 14.18, 26.263], [-9.236, 12.3, 26.241], [-11.128, 16.022, 27.485], [-9.236, 17.93, 25.182], [-11.115, 17.93, 26.371], [-9.239, 16.048, 26.343], [-7.345, 8.573, 27.496], [-5.482, 10.403, 25.074], [-7.36, 10.415, 26.265], [-5.476, 8.548, 26.322], [-7.362, 12.292, 27.424], [-5.475, 14.199, 25.107], [-7.36, 14.183, 26.286], [-5.485, 12.298, 26.254], [-7.365, 16.026, 27.511], [-5.47, 17.922, 25.187], [-7.356, 17.927, 26.376], [-5.479, 16.048, 26.368], [-3.594, 4.791, 27.536], [-1.73, 6.642, 25.12], [-3.598, 6.661, 26.345], [-1.724, 4.788, 26.366], [-3.583, 8.563, 27.466], [-1.727, 10.426, 25.07], [-3.605, 10.42, 26.267], [-1.723, 8.546, 26.268], [-3.617, 12.282, 27.45], [-1.72, 14.192, 25.153], [-3.607, 14.181, 26.322], [-1.732, 12.297, 26.298], [-3.605, 16.034, 27.534], [-1.724, 17.915, 25.172], [-3.6, 17.927, 26.386], [-1.723, 16.052, 26.385], [0.554, 11.549, 21.51], [2.057, 8.542, 21.513], [-2.702, 11.801, 21.511], [-1.196, 8.787, 21.512], [0.302, 5.78, 21.511], [-5.954, 12.051, 21.512], [-4.448, 9.036, 21.51], [-2.957, 6.03, 21.499], [-1.444, 3.032, 21.484], [0.056, 0.032, 21.507], [-7.704, 9.285, 21.514], [-6.211, 6.282, 21.489], [-4.696, 3.285, 21.488], [-9.461, 6.533, 21.484], [-7.95, 3.537, 21.498], [-3.132, 2.187, 19.882], [2.123, 10.449, 19.896], [-6.387, 2.438, 19.886], [-1.132, 10.699, 19.897], [0.372, 7.694, 19.896], [-5.887, 13.954, 19.892], [-4.385, 10.95, 19.897], [-2.882, 7.946, 19.892], [-1.38, 4.944, 19.886], [0.121, 1.936, 19.879], [-7.639, 11.2, 19.897], [-6.137, 8.198, 19.891], [-4.635, 5.193, 19.88], [-9.391, 8.449, 19.891], [-7.89, 5.442, 19.878], [-1.059, 12.611, 18.706], [0.444, 9.609, 18.713], [-4.313, 12.863, 18.709], [-2.81, 9.86, 18.713], [-1.307, 6.858, 18.709], [-7.567, 13.114, 18.712], [-6.064, 10.112, 18.713], [-4.562, 7.108, 18.706], [-3.058, 4.102, 18.702], [-1.559, 1.095, 18.704], [1.947, 6.608, 18.712], [-7.816, 7.358, 18.705], [-6.313, 4.352, 18.701], [0.196, 3.853, 18.704], [-9.568, 4.601, 18.702], [0.518, 11.521, 17.529], [2.021, 8.52, 17.532], [-2.736, 11.772, 17.53], [-1.232, 8.771, 17.531], [0.271, 5.768, 17.528], [-5.99, 12.024, 17.531], [-4.486, 9.022, 17.53], [-2.984, 6.018, 17.526], [-1.482, 3.013, 17.525], [0.018, 0.006, 17.528], [-7.74, 9.273, 17.53], [-6.238, 6.269, 17.525], [-4.737, 3.262, 17.525], [-9.493, 6.518, 17.525], [-7.992, 3.511, 17.526], [-3.171, 2.17, 15.914], [2.086, 10.43, 15.914], [-6.425, 2.42, 15.914], [-1.168, 10.68, 15.914], [0.334, 7.677, 15.914], [-5.924, 13.935, 15.914], [-4.422, 10.931, 15.914], [-2.92, 7.927, 15.914], [-1.418, 4.923, 15.914], [0.083, 1.919, 15.914], [-7.677, 11.181, 15.914], [-6.175, 8.177, 15.914], [-4.673, 5.173, 15.914], [-9.429, 8.428, 15.914], [-7.927, 5.424, 15.914], [0.501, 11.515, 12.598], [2.003, 8.511, 12.598], [-2.754, 11.765, 12.598], [-1.252, 8.761, 12.598], [0.25, 5.758, 12.598], [-6.008, 12.016, 12.598], [-4.506, 9.012, 12.598], [-3.004, 6.008, 12.598], [-1.502, 3.004, 12.598], [0.0, 0.0, 12.598], [-7.76, 9.262, 12.598], [-6.258, 6.258, 12.598], [-4.756, 3.254, 12.598], [-9.512, 6.508, 12.598], [-8.01, 3.504, 12.598], [-3.171, 2.17, 10.982], [2.086, 10.43, 10.982], [-6.425, 2.42, 10.982], [-1.168, 10.68, 10.982], [0.334, 7.677, 10.982], [-5.924, 13.935, 10.982], [-4.422, 10.931, 10.982], [-2.92, 7.927, 10.982], [-1.418, 4.923, 10.982], [0.083, 1.919, 10.982], [-7.677, 11.181, 10.982], [-6.175, 8.177, 10.982], [-4.673, 5.173, 10.982], [-9.429, 8.428, 10.982], [-7.927, 5.424, 10.982], [-1.085, 12.6, 9.797], [0.417, 9.596, 9.797], [-4.339, 12.85, 9.797], [-2.837, 9.846, 9.797], [-1.335, 6.842, 9.797], [-7.593, 13.1, 9.797], [-6.091, 10.096, 9.797], [-4.589, 7.092, 9.797], [-3.087, 4.089, 9.797], [-1.585, 1.085, 9.797], [1.919, 6.592, 9.797], [-7.844, 7.343, 9.797], [-6.342, 4.339, 9.797], [0.167, 3.838, 9.797], [-9.596, 4.589, 9.797], [0.501, 11.515, 8.618], [2.003, 8.511, 8.618], [-2.754, 11.765, 8.618], [-1.252, 8.761, 8.618], [0.25, 5.758, 8.618], [-6.008, 12.016, 8.618], [-4.506, 9.012, 8.618], [-3.004, 6.008, 8.618], [-1.502, 3.004, 8.618], [0.0, 0.0, 8.618], [-7.76, 9.262, 8.618], [-6.258, 6.258, 8.618], [-4.756, 3.254, 8.618], [-9.512, 6.508, 8.618], [-8.01, 3.504, 8.618], [-3.171, 2.17, 7.0], [2.086, 10.43, 7.0], [-6.425, 2.42, 7.0], [-1.168, 10.68, 7.0], [0.334, 7.677, 7.0], [-5.924, 13.935, 7.0], [-4.422, 10.931, 7.0], [-2.92, 7.927, 7.0], [-1.418, 4.923, 7.0], [0.083, 1.919, 7.0], [-7.677, 11.181, 7.0], [-6.175, 8.177, 7.0], [-4.673, 5.173, 7.0], [-9.429, 8.428, 7.0], [-7.927, 5.424, 7.0]]}, "structure_after_dft": {"cell_A": [[3.755, 11.265, 0.0], [-11.265, 3.755, 0.0], [0.0, 0.0, 34.536]], "symbols": ["Sn", "Sn", "O", "O", "Sn", "Sn", "O", "O", "Sn", "Sn", "O", "O", "Sn", "Sn", "O", "O", "Sn", "Sn", "O", "O", "Sn", "Sn", "O", "O", "Sn", "Sn", "O", "O", "Sn", "Sn", "O", "O", "Sn", "Sn", "O", "O", "Sn", "Sn", "O", "O", "S", "S", "S", "S", "S", "S", "S", "S", "S", "S", "S", "S", "S", "S", "S", "Nb", "Nb", "Nb", "Nb", "Nb", "Nb", "Nb", "Nb", "Nb", "Nb", "Nb", "Nb", "Nb", "Nb", "Nb", "C", "C", "C", "C", "C", "C", "C", "C", "C", "C", "C", "C", "C", "C", "C", "Nb", "Nb", "Nb", "Nb", "Nb", "Nb", "Nb", "Nb", "Nb", "Nb", "Nb", "Nb", "Nb", "Nb", "Nb", "S", "S", "S", "S", "S", "S", "S", "S", "S", "S", "S", "S", "S", "S", "S", "S", "S", "S", "S", "S", "S", "S", "S", "S", "S", "S", "S", "S", "S", "S", "Nb", "Nb", "Nb", "Nb", "Nb", "Nb", "Nb", "Nb", "Nb", "Nb", "Nb", "Nb", "Nb", "Nb", "Nb", "C", "C", "C", "C", "C", "C", "C", "C", "C", "C", "C", "C", "C", "C", "C", "Nb", "Nb", "Nb", "Nb", "Nb", "Nb", "Nb", "Nb", "Nb", "Nb", "Nb", "Nb", "Nb", "Nb", "Nb", "S", "S", "S", "S", "S", "S", "S", "S", "S", "S", "S", "S", "S", "S", "S"], "positions_A": [[-11.109, 8.554, 27.255], [-9.238, 10.396, 24.857], [-11.109, 10.411, 26.05], [-9.233, 8.543, 26.089], [-11.098, 12.302, 27.196], [-9.223, 14.192, 24.856], [-11.102, 14.179, 26.028], [-9.23, 12.293, 26.005], [-11.12, 16.028, 27.24], [-9.238, 17.924, 24.93], [-11.119, 17.922, 26.096], [-9.231, 16.047, 26.088], [-7.344, 8.562, 27.243], [-5.48, 10.404, 24.847], [-7.359, 10.408, 26.023], [-5.469, 8.548, 26.068], [-7.361, 12.285, 27.194], [-5.48, 14.184, 24.877], [-7.354, 14.177, 26.053], [-5.484, 12.285, 26.022], [-7.356, 16.035, 27.256], [-5.471, 17.929, 24.933], [-7.355, 17.927, 26.104], [-5.473, 16.05, 26.091], [-3.6, 4.788, 27.26], [-1.72, 6.652, 24.88], [-3.59, 6.665, 26.079], [-1.726, 4.784, 26.088], [-3.58, 8.56, 27.218], [-1.714, 10.426, 24.847], [-3.598, 10.416, 26.016], [-1.712, 8.547, 26.027], [-3.616, 12.274, 27.214], [-1.733, 14.171, 24.907], [-3.609, 14.169, 26.076], [-1.728, 12.286, 26.061], [-3.599, 16.042, 27.261], [-1.713, 17.929, 24.913], [-3.59, 17.932, 26.101], [-1.722, 16.049, 26.087], [0.548, 11.544, 21.45], [2.052, 8.54, 21.444], [-2.707, 11.798, 21.448], [-1.2, 8.783, 21.444], [0.295, 5.774, 21.446], [-5.96, 12.048, 21.445], [-4.453, 9.029, 21.447], [-2.964, 6.025, 21.435], [-1.448, 3.03, 21.407], [0.051, 0.028, 21.447], [-7.709, 9.279, 21.45], [-6.218, 6.276, 21.418], [-4.698, 3.284, 21.419], [-9.466, 6.529, 21.407], [-7.954, 3.534, 21.435], [-3.142, 2.177, 19.816], [2.112, 10.449, 19.826], [-6.395, 2.434, 19.82], [-1.145, 10.696, 19.83], [0.363, 7.682, 19.831], [-5.896, 13.954, 19.822], [-4.4, 10.942, 19.834], [-2.89, 7.934, 19.826], [-1.396, 4.944, 19.815], [0.109, 1.924, 19.812], [-7.652, 11.189, 19.834], [-6.146, 8.19, 19.823], [-4.652, 5.19, 19.81], [-9.404, 8.446, 19.82], [-7.904, 5.432, 19.809], [-1.061, 12.61, 18.633], [0.441, 9.607, 18.64], [-4.315, 12.86, 18.636], [-2.813, 9.859, 18.64], [-1.309, 6.856, 18.636], [-7.569, 13.111, 18.639], [-6.067, 10.11, 18.641], [-4.564, 7.107, 18.633], [-3.063, 4.1, 18.628], [-1.563, 1.095, 18.63], [1.945, 6.605, 18.639], [-7.818, 7.357, 18.631], [-6.318, 4.35, 18.627], [0.192, 3.851, 18.629], [-9.573, 4.6, 18.627], [0.522, 11.526, 17.448], [2.026, 8.517, 17.454], [-2.732, 11.775, 17.45], [-1.228, 8.769, 17.454], [0.272, 5.776, 17.447], [-5.985, 12.023, 17.453], [-4.482, 9.023, 17.452], [-2.982, 6.025, 17.444], [-1.479, 3.011, 17.444], [0.021, 0.012, 17.446], [-7.737, 9.279, 17.45], [-6.235, 6.271, 17.443], [-4.734, 3.263, 17.444], [-9.489, 6.517, 17.442], [-7.989, 3.515, 17.445], [-3.171, 2.17, 15.834], [2.086, 10.43, 15.834], [-6.425, 2.42, 15.834], [-1.168, 10.68, 15.834], [0.334, 7.677, 15.834], [-5.924, 13.935, 15.834], [-4.422, 10.931, 15.834], [-2.92, 7.927, 15.834], [-1.418, 4.923, 15.834], [0.083, 1.919, 15.834], [-7.677, 11.181, 15.834], [-6.175, 8.177, 15.834], [-4.673, 5.173, 15.834], [-9.429, 8.428, 15.834], [-7.927, 5.424, 15.834], [0.501, 11.515, 12.813], [2.003, 8.511, 12.813], [-2.754, 11.765, 12.813], [-1.252, 8.761, 12.813], [0.25, 5.758, 12.813], [-6.008, 12.016, 12.813], [-4.506, 9.012, 12.813], [-3.004, 6.008, 12.813], [-1.502, 3.004, 12.813], [0.0, 0.0, 12.813], [-7.76, 9.262, 12.813], [-6.258, 6.258, 12.813], [-4.756, 3.254, 12.813], [-9.512, 6.508, 12.813], [-8.01, 3.504, 12.813], [-3.171, 2.17, 11.199], [2.086, 10.43, 11.199], [-6.425, 2.42, 11.199], [-1.168, 10.68, 11.199], [0.334, 7.677, 11.199], [-5.924, 13.935, 11.199], [-4.422, 10.931, 11.199], [-2.92, 7.927, 11.199], [-1.418, 4.923, 11.199], [0.083, 1.919, 11.199], [-7.677, 11.181, 11.199], [-6.175, 8.177, 11.199], [-4.673, 5.173, 11.199], [-9.429, 8.428, 11.199], [-7.927, 5.424, 11.199], [-1.085, 12.6, 10.011], [0.417, 9.596, 10.011], [-4.339, 12.85, 10.011], [-2.837, 9.846, 10.011], [-1.335, 6.842, 10.011], [-7.593, 13.1, 10.011], [-6.091, 10.096, 10.011], [-4.589, 7.092, 10.011], [-3.087, 4.089, 10.011], [-1.585, 1.085, 10.011], [1.919, 6.592, 10.011], [-7.844, 7.343, 10.011], [-6.342, 4.339, 10.011], [0.167, 3.838, 10.011], [-9.596, 4.589, 10.011], [0.501, 11.515, 8.826], [2.003, 8.511, 8.826], [-2.754, 11.765, 8.826], [-1.252, 8.761, 8.826], [0.25, 5.758, 8.826], [-6.008, 12.016, 8.826], [-4.506, 9.012, 8.826], [-3.004, 6.008, 8.826], [-1.502, 3.004, 8.826], [0.0, 0.0, 8.826], [-7.76, 9.262, 8.826], [-6.258, 6.258, 8.826], [-4.756, 3.254, 8.826], [-9.512, 6.508, 8.826], [-8.01, 3.504, 8.826], [-3.171, 2.17, 7.21], [2.086, 10.43, 7.21], [-6.425, 2.42, 7.21], [-1.168, 10.68, 7.21], [0.334, 7.677, 7.21], [-5.924, 13.935, 7.21], [-4.422, 10.931, 7.21], [-2.92, 7.927, 7.21], [-1.418, 4.923, 7.21], [0.083, 1.919, 7.21], [-7.677, 11.181, 7.21], [-6.175, 8.177, 7.21], [-4.673, 5.173, 7.21], [-9.429, 8.428, 7.21], [-7.927, 5.424, 7.21]]}}], "run_times": ["starting structure from the learned potential PET-MAD (190 atoms): 70 s on 16 vCPUs (Intel Xeon).", "r²SCAN+rVV10 relaxation in our DFT code (190 atoms): 1,215 s on 60 vCPUs (AMD EPYC).", "r²SCAN+rVV10 single point in our DFT code (190 atoms): 284 s on 60 vCPUs (AMD EPYC).", "r²SCAN+rVV10 single points on the whole and its two parts in our DFT code (190 atoms): 296 s on 60 vCPUs (AMD EPYC)."]}